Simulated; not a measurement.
{"formula": "Y2FeIrAl4", "space_group": "Amm2", "property": "magnetic ground state among collinear orders", "method": {"name": "r²SCAN", "program": "dft", "known_error": "On metals of V to Ni other than oxides and halides in our tests, it told rightly whether a magnet has a net moment or is an antiferromagnet in 82 of 96, made strong magnets' net moments 14% too large on average, and gave moments to 13 of 22 that have no magnetic order. Its competing phases and elements may have used any of our builds. Put on one zero, their energies agreed within 0.13 meV per atom in nine of ten, but about one magnetic run in fifty ended in another state."}, "notes": ["The moments are spins alone, and a site's is that within a sphere whose radius is about 0.4 of its atom's shortest bond.", "A label such as Y1 counts that element's sites, in the structure's order.", "The values with spin–orbit coupling rest on a further run, with no atom moved and the spins started along c. All the others leave it out.", "r²SCAN puts the magnetic metals Cr, Fe and Co too low in energy beside many of their compounds, so one that has been made can seem unstable, most of all where that element is among its competing phases.", "Plain r²SCAN's moments in the antiferromagnetic metals that we tested were about right where the measured ones are large, but 1 to 2 μB too high where those are about 2 μB or less. Plain r²SCAN also gives moments, small or large, to many metals that have no magnetic order."], "caution": "Some of these results are doubtful; see the notes after them.", "values": {"magnetic_order": "antiferromagnetic", "kind_of_order_is_decided_in_this_method": true, "net_moment_μB_per_formula_unit": 0.0, "site_moments_μB": {"Y1": [0.05, -0.05], "Fe": [2.29, -2.29]}, "with_spin_orbit": {"sizes_of_spin_moments_μB": {"Fe": 2.29}}, "without_it_on_the_same_k_points": {"sizes_of_spin_moments_μB": {"Fe": 2.3}}, "list_of_orders": [{"order": "the ground state's order (spins opposed in none of the Fe–Fe pairs at 4.09 Å, none at 5.55 Å and all at 7.12 Å)", "energy_meV_per_magnetic_atom": -44}, {"order": "spins opposed in all of the Fe–Fe pairs at 4.09 Å, half at 5.55 Å and all at 7.12 Å", "energy_meV_per_magnetic_atom": -24}, {"order": "spins opposed in none of the Fe–Fe pairs at 4.09 Å, all at 5.55 Å and none at 7.12 Å", "energy_meV_per_magnetic_atom": -23}, {"order": "spins opposed in none of the Fe–Fe pairs at 4.09 Å, all at 5.55 Å and all at 7.12 Å", "energy_meV_per_magnetic_atom": -14.5}, {"order": "parallel spins", "energy_meV_per_magnetic_atom": 0}]}, "structure": {"cell": {"a": 7.033, "b": 4.118, "c": 10.345}, "sites": [["Y", "2a", 0, 0, 0], ["Y", "2b", 0.5, 0, 0.1323], ["Fe", "2a", 0, 0, 0.2774], ["Ir", "2b", 0.5, 0, 0.8534], ["Al", "4c", 0.1933, 0, 0.7201], ["Al", "4c", 0.3039, 0, 0.4119]], "relaxed_in": "r²SCAN", "starting_structure": "a calculated one from the Open Quantum Materials Database"}, "ground_state": {"method": "r²SCAN", "program": "dft", "energy_above_hull_meV_per_atom": 87}, "notes_on_the_results": {"notes": ["By their coarse meshes of k-points, the list's energies can be several meV off.", "Spins are parallel out to 5.57 Å, and opposed in all of the Fe–Fe pairs at 7.03 Å and in none at 8.06 Å. The spins form alternating (100) layers, 7.0 Å apart.", "This is the lowest state found from 11 collinear starts. The list's distances and energies, per Fe, are from rougher runs with fewer k-points, on the structure relaxed from parallel spins. With the two compared states relaxed and with the full k-points, this state lies 65 meV per Fe below parallel spins. The list leaves out further states, from −11.4 up.", "By our own fit to the orders' energies, the couplings compete. So a non-collinear order, which this search leaves out, may be lower."]}}